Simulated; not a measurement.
{"material": "amorphous Ti₂Y₂O₇ on monolayer MoS₂", "family": "amorphous insulators on monolayer channels", "design": {"channel": "MoS2", "host": "Y", "guest": "Ti", "share": 0.5, "nitrogen": 0}, "what": "one periodic stack of amorphous Ti₂Y₂O₇ and monolayer MoS₂, with two interfaces", "formula": "Mo12Ti20Y20H8O74S24", "method": "A stack is periodic, with one perfect trigonal prismatic sheet of 12 formula units between the two faces of a film of the insulator. The film was melted and quenched alone by the learned potential PET-MAD, with every mass set to 25 u, and four hydrogens on each face, which extra anions balance (two H₂O in an oxide). Restraints kept it within 21 Å, the anions apart, and each hydrogen on an anion near its face. That potential, with D3's dispersion, laid the sheet on the film and set the stack's height. Then r²SCAN+rVV10 relaxed its atoms for up to about eight steps at Γ, and r²SCAN at one other k-point lined up the sheet and the film's middle by the potentials at their atoms. The insulator's edges are medians over 6 cells of the glass alone, which PET-MAD quenched and r²SCAN relaxed. They are from PBE0 with 1/ε∞ of exact exchange, in one snapshot of PET-MAD's zero-point and 300 K vibrations. The sheet is cut from the 2H crystal, as r²SCAN+rVV10 relaxes that. Its edges are the free sheet's in HSE06, each moved as spin–orbit coupling moves r²SCAN's. The code is our DFT code, but for the crystal, the spin–orbit shifts and the glass's ε∞, which are VASP's.", "check_against_measurements": {"summary": "This method failed its check, against 20 barriers for holes by photoemission on MoS₂ and WS₂ of one or more layers. A change of insulator was 1.31 eV off (root mean square), where 0.5 was allowed and predicting no change gives 1.28. The values were 1.0 eV off, and the worst, one each of TiO₂ and ZnO, 2.5 eV. Three changes of channel on silica were 0.95 eV off, against 0.57. Six conduction edges by internal photoemission were from 0.4 eV too low to 1.4 eV too high. These figures are from before hydrogen was tethered to the anions in the melt. The channel's gap, which the barrier for electrons subtracts, is unchecked, as are the density, the permittivity and the bonds.", "properties": {}}, "caveats": ["The barriers rest on the dipoles of the film's faces, which the potential and the assumed amount of hydrogen set, and the standard errors leave that out. The potential feels no long-range field, and nothing keeps a film unpolarised. So a stack's barriers are for the film's middle, between faces whose own can differ by 2 eV. An insulator that is grown on a sheet may meet it quite differently, and its screening of the sheet's gap isn't included.", "A stack has a gap if r²SCAN gives it over 0.3 eV at its one k-point. The others are averaged in, and the mean is unsound if they are the majority.", "By our own rule, a cell is partly crystallised if its cations' strongest Bragg peak is over half a perfect crystal's. Glassy ones have 0.15 to 0.4 of it, and some lie between.", "The hybrid's gaps of these glasses can miss those of real films by about 2 eV either way. Silica's is 9.9 eV against a measured 8.9 (Afanas'ev and Stesmans, 2000).", "The quick quench leaves defects in some films, such as molecules of water, or silicon with under four anions."], "against_photoemission": "This very pair wasn't compared. In the check's TiO₂ on monolayer MoS₂, the barrier for holes is within 0.1 eV of one group's measured value. In the check's TiO₂ on multilayer MoS₂, the barrier for holes is 2.49 eV above one group's measured value. Those two groups' measurements conflict by about 2.5 eV, once the calculated change with thickness is allowed for. This design may miss by another amount.", "this_stack": {"electron_barrier_ev": 2.249, "hole_barrier_ev": 0.884, "r2scan_gap_at_one_k_point_ev": 1.777}, "mean_of_all_stacks": {"electron_barrier_ev": 2.047, "hole_barrier_ev": 1.086, "percent_with_a_gap": 100.0}, "partly_crystallised": false, "strongest_bragg_peak_of_the_cations": 0.283, "closest_pair_across_without_hydrogen": {"atoms": "S–O", "angstrom": 2.9}, "hydrogens_on_no_anion": 0, "oxygens_with_two_or_more_hydrogens": 0, "quench_ps": 14.4, "structure_from_learned_potential": {"lattice_angstrom": [[11.0, 0.0, 0.0], [-5.5, 9.526, 0.0], [0.0, 0.0, 22.973]], "sites_fractional": [["Mo", 0.1414, 0.6777, 0.0595], ["S", 0.8065, 0.3435, 0.9914], ["S", 0.8073, 0.3407, 0.1267], ["Mo", 0.3085, 0.0092, 0.06], ["S", 0.9738, 0.6786, 0.9934], ["S", 0.9749, 0.6766, 0.1284], ["Mo", 0.1404, 0.1748, 0.0589], ["S", 0.8088, 0.8413, 0.9915], ["S", 0.8065, 0.8442, 0.1272], ["Mo", 0.3083, 0.5082, 0.0587], ["S", 0.9747, 0.1754, 0.99], ["S", 0.9711, 0.1747, 0.1248], ["Mo", 0.4747, 0.8435, 0.0588], ["S", 0.1431, 0.5105, 0.9919], ["S", 0.1388, 0.5081, 0.1246], ["Mo", 0.4746, 0.341, 0.0595], ["S", 0.141, 0.0073, 0.9924], ["S", 0.1419, 0.0107, 0.1279], ["Mo", 0.6415, 0.6755, 0.0593], ["S", 0.309, 0.3413, 0.9916], ["S", 0.3075, 0.3421, 0.1264], ["Mo", 0.8061, 0.0082, 0.0577], ["S", 0.4751, 0.6761, 0.9914], ["S", 0.4734, 0.6761, 0.126], ["Mo", 0.6401, 0.1747, 0.0587], ["S", 0.3075, 0.8432, 0.9917], ["S", 0.3089, 0.8428, 0.1274], ["Mo", 0.8078, 0.5093, 0.0603], ["S", 0.4733, 0.1748, 0.9916], ["S", 0.4757, 0.1756, 0.1272], ["Mo", 0.9742, 0.8433, 0.0608], ["S", 0.6416, 0.5082, 0.9921], ["S", 0.6401, 0.5083, 0.1275], ["Mo", 0.9727, 0.341, 0.0578], ["S", 0.64, 0.0086, 0.9905], ["S", 0.6415, 0.0096, 0.1262], ["Ti", 0.5956, 0.2449, 0.4922], ["Ti", 0.2607, 0.0283, 0.4465], ["O", 0.7343, 0.9761, 0.277], ["Y", 0.6698, 0.2688, 0.7691], ["O", 0.8758, 0.2263, 0.6166], ["O", 0.3618, 0.2252, 0.265], ["O", 0.896, 0.4172, 0.4242], ["O", 0.0158, 0.7219, 0.6648], ["O", 0.9158, 0.4549, 0.7151], ["O", 0.4413, 0.363, 0.6607], ["O", 0.4154, 0.5198, 0.7455], ["Ti", 0.076, 0.2138, 0.6794], ["O", 0.5011, 0.9937, 0.6435], ["O", 0.9092, 0.0358, 0.8304], ["Ti", 0.7469, 0.818, 0.2903], ["O", 0.7008, 0.4916, 0.3708], ["O", 0.2092, 0.9095, 0.2872], ["Y", 0.0805, 0.3633, 0.565], ["O", 0.3799, 0.408, 0.4752], ["O", 0.2935, 0.1354, 0.3827], ["Ti", 0.3338, 0.5773, 0.7985], ["Ti", 0.3535, 0.5585, 0.499], ["O", 0.1386, 0.4934, 0.7841], ["Y", 0.9996, 0.3448, 0.2831], ["O", 0.5147, 0.3556, 0.7927], ["O", 0.3252, 0.4929, 0.5749], ["Ti", 0.3358, 0.8918, 0.3331], ["O", 0.9385, 0.1876, 0.7313], ["O", 0.5021, 0.9655, 0.5311], ["O", 0.7956, 0.5138, 0.7981], ["O", 0.138, 0.4271, 0.3576], ["O", 0.591, 0.1901, 0.4178], ["O", 0.5951, 0.5501, 0.5809], ["Y", 0.3624, 0.5948, 0.3198], ["O", 0.5492, 0.2717, 0.5818], ["Y", 0.0653, 0.9721, 0.5865], ["Ti", 0.6467, 0.4535, 0.6287], ["O", 0.1627, 0.4468, 0.4797], ["Y", 0.0153, 0.6914, 0.2895], ["Y", 0.7097, 0.032, 0.5716], ["O", 0.42, 0.1453, 0.7247], ["O", 0.5113, 0.6602, 0.8442], ["O", 0.9571, 0.4984, 0.2529], ["O", 0.713, 0.7805, 0.3651], ["O", 0.8073, 0.2164, 0.3409], ["O", 0.0733, 0.2001, 0.2431], ["Ti", 0.8212, 0.2252, 0.4293], ["Y", 0.8235, 0.9555, 0.7388], ["O", 0.7023, 0.0106, 0.4121], ["O", 0.8102, 0.4833, 0.5964], ["O", 0.2535, 0.4183, 0.8564], ["O", 0.7015, 0.5656, 0.695], ["O", 0.0587, 0.6848, 0.7724], ["Y", 0.0356, 0.2642, 0.8151], ["Y", 0.1502, 0.6082, 0.6961], ["Y", 0.5741, 0.5675, 0.4195], ["O", 0.3523, 0.7406, 0.7616], ["Ti", 0.9091, 0.6677, 0.7279], ["O", 0.0195, 0.5675, 0.8878], ["Ti", 0.837, 0.561, 0.4292], ["O", 0.1345, 0.2038, 0.5896], ["O", 0.6576, 0.4247, 0.4796], ["O", 0.9682, 0.0106, 0.665], ["O", 0.8658, 0.3166, 0.8233], ["Y", 0.4902, 0.8544, 0.4453], ["O", 0.3514, 0.7315, 0.6434], ["Ti", 0.3822, 0.2903, 0.7352], ["O", 0.0406, 0.5216, 0.607], ["Ti", 0.9917, 0.6558, 0.5708], ["O", 0.9934, 0.6174, 0.4972], ["O", 0.8473, 0.777, 0.7646], ["O", 0.8877, 0.7527, 0.5726], ["O", 0.7462, 0.21, 0.5085], ["Ti", 0.4632, 0.1405, 0.6452], ["O", 0.4857, 0.8467, 0.3429], ["O", 0.9598, 0.1946, 0.4524], ["Y", 0.1328, 0.0609, 0.2893], ["O", 0.6691, 0.2906, 0.6745], ["O", 0.3869, 0.1522, 0.4964], ["O", 0.6381, 0.8056, 0.5982], ["Ti", 0.4964, 0.8856, 0.7166], ["O", 0.6029, 0.804, 0.7125], ["Y", 0.5073, 0.2774, 0.3432], ["O", 0.1933, 0.2254, 0.744], ["Y", 0.8864, 0.9534, 0.4291], ["O", 0.1787, 0.8274, 0.5719], ["O", 0.2952, 0.0867, 0.6154], ["O", 0.0348, 0.0882, 0.3639], ["O", 0.4108, 0.4285, 0.3554], ["Ti", 0.7252, 0.751, 0.5416], ["Ti", 0.8594, 0.3744, 0.6448], ["Ti", 0.654, 0.0376, 0.3312], ["O", 0.369, 0.6312, 0.4168], ["O", 0.5599, 0.7051, 0.4911], ["Y", 0.3626, 0.3003, 0.5618], ["O", 0.2204, 0.697, 0.325], ["O", 0.9171, 0.8364, 0.2733], ["O", 0.5737, 0.6662, 0.261], ["Y", 0.4785, 0.6157, 0.6464], ["O", 0.828, 0.9444, 0.5246], ["O", 0.3124, 0.7107, 0.5171], ["O", 0.5073, 0.0725, 0.3103], ["Y", 0.637, 0.587, 0.7873], ["Ti", 0.3484, 0.8336, 0.5758], ["Ti", 0.9649, 0.5127, 0.8137], ["O", 0.7918, 0.7011, 0.4621], ["O", 0.3025, 0.8878, 0.4155], ["O", 0.1476, 0.3999, 0.6662], ["Y", 0.1879, 0.2939, 0.4083], ["O", 0.2352, 0.4809, 0.2439], ["O", 0.0993, 0.9976, 0.4797], ["Y", 0.1293, 0.5914, 0.419], ["O", 0.9882, 0.6754, 0.3834], ["O", 0.613, 0.0365, 0.757], ["H", 0.235, 0.5358, 0.2114], ["H", 0.5561, 0.6557, 0.2196], ["H", 0.1519, 0.2758, 0.2229], ["H", 0.3681, 0.3112, 0.2515], ["H", 0.9733, 0.4928, 0.9159], ["H", 0.3125, 0.4082, 0.8847], ["H", 0.9079, 0.9728, 0.8597], ["H", 0.516, 0.6899, 0.8842]]}, "structure_after_r2scan": {"lattice_angstrom": [[11.0, 0.0, 0.0], [-5.5, 9.526, 0.0], [0.0, 0.0, 22.973]], "sites_fractional": [["Mo", 0.1319, 0.6987, 0.0624], ["S", 0.798, 0.3656, 0.9944], ["S", 0.7985, 0.3631, 0.1304], ["Mo", 0.2986, 0.0311, 0.063], ["S", 0.9647, 0.7, 0.9957], ["S", 0.9662, 0.6978, 0.1319], ["Mo", 0.1313, 0.1975, 0.063], ["S", 0.7985, 0.8633, 0.9953], ["S", 0.7975, 0.8654, 0.1316], ["Mo", 0.2991, 0.5305, 0.0626], ["S", 0.9653, 0.1973, 0.9939], ["S", 0.9627, 0.1982, 0.1295], ["Mo", 0.4649, 0.8645, 0.0624], ["S", 0.1349, 0.5322, 0.9949], ["S", 0.1304, 0.5312, 0.129], ["Mo", 0.4656, 0.3632, 0.0629], ["S", 0.1307, 0.0302, 0.9956], ["S", 0.1325, 0.032, 0.1318], ["Mo", 0.6319, 0.6977, 0.0635], ["S", 0.2991, 0.3632, 0.9951], ["S", 0.2992, 0.3638, 0.1305], ["Mo", 0.7974, 0.0307, 0.0622], ["S", 0.4662, 0.6976, 0.9949], ["S", 0.4641, 0.6979, 0.1308], ["Mo", 0.6316, 0.1973, 0.0619], ["S", 0.2982, 0.8649, 0.9944], ["S", 0.2988, 0.8643, 0.1309], ["Mo", 0.7994, 0.5316, 0.0634], ["S", 0.4642, 0.1969, 0.9944], ["S", 0.4664, 0.1969, 0.1308], ["Mo", 0.9647, 0.8646, 0.0641], ["S", 0.6325, 0.5313, 0.9953], ["S", 0.6319, 0.5301, 0.1312], ["Mo", 0.9648, 0.3645, 0.0616], ["S", 0.6312, 0.0303, 0.994], ["S", 0.6313, 0.0312, 0.1305], ["Ti", 0.5964, 0.2366, 0.4912], ["Ti", 0.2643, 0.0226, 0.4447], ["O", 0.7397, 0.9711, 0.2759], ["Y", 0.6751, 0.2661, 0.7683], ["O", 0.8804, 0.2218, 0.6147], ["O", 0.3645, 0.2165, 0.2628], ["O", 0.8994, 0.41, 0.4239], ["O", 0.0185, 0.7149, 0.6643], ["O", 0.9185, 0.448, 0.715], ["O", 0.445, 0.3579, 0.6602], ["O", 0.4183, 0.5161, 0.7445], ["Ti", 0.0805, 0.2097, 0.6774], ["O", 0.5043, 0.9873, 0.643], ["O", 0.9183, 0.031, 0.8271], ["Ti", 0.7503, 0.8119, 0.2887], ["O", 0.7032, 0.4838, 0.3696], ["O", 0.2104, 0.9007, 0.2858], ["Y", 0.0867, 0.3621, 0.5643], ["O", 0.3839, 0.4016, 0.4732], ["O", 0.2951, 0.1292, 0.381], ["Ti", 0.3368, 0.573, 0.7974], ["Ti", 0.3581, 0.5517, 0.4968], ["O", 0.1417, 0.4918, 0.7854], ["Y", 0.9994, 0.334, 0.2838], ["O", 0.5196, 0.3528, 0.7914], ["O", 0.3304, 0.4878, 0.5731], ["Ti", 0.3376, 0.8832, 0.3316], ["O", 0.9415, 0.1845, 0.7287], ["O", 0.5043, 0.9566, 0.5303], ["O", 0.7982, 0.5093, 0.7974], ["O", 0.1409, 0.42, 0.3567], ["O", 0.5908, 0.1817, 0.4167], ["O", 0.5988, 0.544, 0.58], ["Y", 0.3626, 0.587, 0.3185], ["O", 0.5517, 0.2658, 0.5812], ["Y", 0.0684, 0.9686, 0.5837], ["Ti", 0.65, 0.4473, 0.6277], ["O", 0.1668, 0.4382, 0.4777], ["Y", 0.0161, 0.6831, 0.2897], ["Y", 0.7137, 0.0247, 0.5708], ["O", 0.4232, 0.14, 0.724], ["O", 0.5144, 0.6556, 0.8434], ["O", 0.9595, 0.4897, 0.2521], ["O", 0.7198, 0.777, 0.3637], ["O", 0.8072, 0.2093, 0.3405], ["O", 0.0809, 0.1968, 0.2426], ["Ti", 0.8222, 0.2174, 0.4288], ["Y", 0.8264, 0.952, 0.7358], ["O", 0.7034, 0.0033, 0.4106], ["O", 0.8125, 0.4755, 0.5951], ["O", 0.2562, 0.4092, 0.8544], ["O", 0.7068, 0.5592, 0.6946], ["O", 0.0611, 0.6792, 0.772], ["Y", 0.0394, 0.2599, 0.8121], ["Y", 0.1524, 0.6035, 0.6958], ["Y", 0.5775, 0.562, 0.4172], ["O", 0.3567, 0.7364, 0.7608], ["Ti", 0.9112, 0.6623, 0.7273], ["O", 0.009, 0.5676, 0.8899], ["Ti", 0.8384, 0.5525, 0.4292], ["O", 0.1393, 0.2009, 0.5883], ["O", 0.6594, 0.4164, 0.4785], ["O", 0.9697, 0.0067, 0.6622], ["O", 0.8703, 0.3137, 0.8228], ["Y", 0.4918, 0.8472, 0.4444], ["O", 0.3525, 0.7239, 0.6418], ["Ti", 0.3858, 0.2847, 0.7342], ["O", 0.0436, 0.5165, 0.6071], ["Ti", 0.9941, 0.6498, 0.5703], ["O", 0.9953, 0.6098, 0.4967], ["O", 0.8496, 0.7728, 0.7637], ["O", 0.8914, 0.7473, 0.5717], ["O", 0.7459, 0.1999, 0.5072], ["Ti", 0.4656, 0.1341, 0.6445], ["O", 0.4871, 0.8381, 0.3411], ["O", 0.9611, 0.1863, 0.4508], ["Y", 0.1353, 0.053, 0.2888], ["O", 0.6722, 0.2843, 0.6735], ["O", 0.3882, 0.1459, 0.4955], ["O", 0.6403, 0.7987, 0.597], ["Ti", 0.501, 0.8815, 0.7156], ["O", 0.6059, 0.7983, 0.711], ["Y", 0.511, 0.2699, 0.3416], ["O", 0.196, 0.2202, 0.742], ["Y", 0.8893, 0.9477, 0.4282], ["O", 0.1806, 0.82, 0.5708], ["O", 0.2974, 0.081, 0.6144], ["O", 0.0361, 0.0809, 0.3623], ["O", 0.4137, 0.4215, 0.3528], ["Ti", 0.7282, 0.744, 0.5403], ["Ti", 0.8627, 0.3682, 0.6441], ["Ti", 0.6557, 0.029, 0.33], ["O", 0.3735, 0.6242, 0.4151], ["O", 0.563, 0.6995, 0.4895], ["Y", 0.3672, 0.2964, 0.5604], ["O", 0.2201, 0.6881, 0.3248], ["O", 0.92, 0.8296, 0.2712], ["O", 0.5749, 0.66, 0.2603], ["Y", 0.48, 0.6097, 0.6452], ["O", 0.833, 0.9382, 0.5242], ["O", 0.3122, 0.7021, 0.5147], ["O", 0.5088, 0.0638, 0.309], ["Y", 0.6403, 0.5838, 0.786], ["Ti", 0.3497, 0.8245, 0.574], ["Ti", 0.9668, 0.5103, 0.8145], ["O", 0.7932, 0.6923, 0.4618], ["O", 0.3054, 0.8814, 0.4138], ["O", 0.1542, 0.3974, 0.6655], ["Y", 0.1908, 0.2866, 0.4078], ["O", 0.2318, 0.4776, 0.2418], ["O", 0.1023, 0.9922, 0.4771], ["Y", 0.1319, 0.5843, 0.419], ["O", 0.9898, 0.6682, 0.3833], ["O", 0.6199, 0.0322, 0.7555], ["H", 0.2246, 0.5413, 0.2152], ["H", 0.5698, 0.588, 0.2347], ["H", 0.1577, 0.275, 0.2226], ["H", 0.3654, 0.3007, 0.2506], ["H", 0.9487, 0.492, 0.9158], ["H", 0.3199, 0.3937, 0.8777], ["H", 0.931, 0.963, 0.8485], ["H", 0.5222, 0.6907, 0.8825]]}, "definitions": "The barrier for holes is the channel's valence edge less the insulator's, and that for electrons is the insulator's conduction edge less the channel's. By our own rule, the glass's valence edge passes over one filled level for every 20 anions, which in oxides usually puts it 0.2 to 0.7 eV under the highest, and with nitrogen can put it further. Its conduction edge passes over up to as many empty levels that are spread over fewer than ten atoms.", "run_times": ["r²SCAN and HSE06 on the channel in our DFT code, 2 runs (3 to 12 atoms): 8 to 30 s each on 16 vCPUs (AMD EPYC, Intel Xeon).", "melt, quench and vibrations of the glass with PET-MAD, 6 runs (99 atoms): 2,020 to 2,360 s each on 4 vCPUs (AMD EPYC).", "r²SCAN relaxation of the glass in our DFT code, 6 runs (99 atoms): 101 to 805 s each on 16 vCPUs (AMD EPYC, Intel Xeon).", "levels of the glass in our DFT code, once with HSE06 and twice with dielectric-dependent PBE0, 6 runs (99 atoms): 215 to 1,195 s each on 16 vCPUs (AMD EPYC, Intel Xeon).", "melt and quench of the film with PET-MAD, 16 runs (122 atoms): 1,054 to 2,323 s each on 4 vCPUs (AMD EPYC, Intel Xeon).", "relaxation of the sheet on the film with PET-MAD and D3, 16 runs (158 atoms): 390 to 633 s each on 4 vCPUs (AMD EPYC, Intel Xeon).", "r²SCAN+rVV10 relaxation of the stack in our DFT code, 16 runs (158 atoms): 59 to 191 s each on 16 vCPUs (AMD EPYC, Intel Xeon)."]}